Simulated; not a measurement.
{"layers_of": "chd", "formula": "C6H8", "series": "Only the coverage changes.", "abbreviations": {"chd": "1,3-cyclohexadiene, C6H8"}, "face": "Ir(100)", "about": "Part of a network of reactions for the thermal atomic layer deposition of Ir on itself. The slab was cut from the crystal at rev-vdW-DF2's lattice (a = 3.859 Å), and is 7.7 Å thick, with its lowest 60% of atoms held. In rev-vdW-DF2 its surface energy is 22% above that of the lowest face that was tried, (111). In rev-vdW-DF2's tests of this slab with Cl, CO and an adatom, a finer k-mesh than the energies' moved an energy of adsorption by up to 0.009 eV (0.5%), a wider cell (where the site was the same) by 0.02 eV (0.9%), and more held layers by 0.06 eV (3.3%), where the percentages are of those energies' mean size. This face is as it was cut. A real clean Ir(100) takes on a denser, nearly hexagonal top layer, which many adsorbates undo, and which wasn't calculated.", "method": "Plane-wave PAW DFT in our DFT code. rev-vdW-DF2 made the structures and vibrations, from starts that learned potentials proposed, and r²SCAN+rVV10, optB88-vdW and RPBE are single points on those structures. optB88-vdW is close kin to rev-vdW-DF2, so their agreement shows little. RPBE has no dispersion, so it binds large fragments too weakly, to the slab and to each other. A star marks what is adsorbed. Energies are electronic, with no zero-point energy unless they say so. PET-MAD ran with D3 dispersion. The slab is Ir80, with its lowest 48 atoms held, in a cell of 1.19 nm² by 27.5 Å, with a dipole correction. Its k-mesh is 2×2 shifted for structures and 3×3 shifted for energies, which are extrapolated from a Gaussian smearing of 0.2 eV. Each energy had a search for lower electronic states. rev-vdW-DF2's also tested for a magnet, and the other methods have spin only where it found one. Each layer is the lowest that was found with every copy whole and touching the slab, and with no atom of the slab over about 1.8 Å from its site. It has to repeat with the cell, so an order that doesn't fit is missed. Copies may not come within bonding distance, of about 1.25 single bonds, except by metal, Si or B atoms, or as bare P. Nothing here tests a layer against breaking up, or against a compound of the film. The cell holds only a few copies, and some counts can't pack evenly in it. So where the binding jumps, and by how much, depends on the cell as well as on the ligand. ", "known_errors": ["Against 9 binding energies of H, O and small molecules on Ru, Rh and Ir, derived from measurements, the mean absolute error was 0.33 eV (29% of the mean size) in rev-vdW-DF2, 0.49 (43%) in r²SCAN+rVV10, 0.33 (29%) in optB88-vdW and 0.29 (25%) in RPBE. In rev-vdW-DF2, all of them were too strong. RPBE's error is mostly that of NH₃ and two alkanes, which it binds too weakly or not at all. In rev-vdW-DF2, 7 differences between them of over 0.2 eV (0.61 on average) were 25% off, and 100% had the right sign. So rev-vdW-DF2 missed our pass mark (0.2 eV and 25%, with differences under 50% off and 85% right in sign). Trends between faces are barely tested. No measured case had a halogen, a precursor or a large ligand, or was on Mo or a compound.", "Against the 7 densest layers seen in vacuum on Ru and Rh, the mean absolute error was 0.10 of a layer (17% of the mean size) in rev-vdW-DF2, 0.14 (23%) in r²SCAN+rVV10, 0.10 (17%) in optB88-vdW and 0.08 (14%) in RPBE. Ours end where one more molecule binds by under 30 kT, partly at assumed temperatures, and Cl's and Br's were 56% and 31% too dense in rev-vdW-DF2, though slow sticking may limit the measured ones. Against 2 measured falls of binding with coverage on Ru, the mean absolute error was 0.18 eV (41% of the mean size) in rev-vdW-DF2, 0.15 (34%) in r²SCAN+rVV10, 0.18 (40%) in optB88-vdW and 0.07 (16%) in RPBE. So rev-vdW-DF2 met our pass mark (20% in the layers, and 0.2 eV and 50% in the falls). No measured case was of a large ligand, or on Mo or a compound.", "For 42 random fragments and faces, a search twice as long from another seed differed by 0.010 eV a copy on average over 216 counts (4% of their mean change with coverage), and 0.24 at worst, where no atom of the slab had moved by over 0.8 Å. Where one had, it was 0.037 eV a copy on average over 69 counts (11% of their mean change with coverage), and 0.23 at worst.", "In 54 random cases with no spin in the narrower cells, VASP's r²SCAN+rVV10 gave the changes in a copy's mean energy with coverage within 0.011 eV of this program's on average (2.4% of their mean size), and 0.05 eV at worst."], "search": "At each count the learned potential PET-MAD began 48 to 96 relaxations, of ordered and random arrangements and of changes to the lowest. Another learned potential also ranked the lowest, with short anneals. DFT relaxed up to 4 of each count, and a lower one may exist.", "reaction": "chd(g) → chd*", "how_to_read": "A further copy's energy is the mean for those added since the row before. Structures have z from the clean slab's highest atom, and leave out H. Distances between copies leave out H.", "clean_face_in_rev-vdW-DF2": {"sides_Å": [[10.91, 0.0], [0.0, 10.91]], "repeats_of_its_smallest_cell": 16, "work_function_eV": 5.81, "highest_atoms_Å": "Ir 1.36 1.36 -1.82; Ir 1.36 4.09 -1.82; Ir 1.36 6.82 -1.82; Ir 1.36 9.55 -1.82; Ir 4.09 1.36 -1.82; Ir 4.09 4.09 -1.82; Ir 4.09 6.82 -1.82; Ir 4.09 9.55 -1.82; Ir 6.82 1.36 -1.82; Ir 6.82 4.09 -1.82; Ir 6.82 6.82 -1.82; Ir 6.82 9.55 -1.82; Ir 9.55 1.36 -1.82; Ir 9.55 4.09 -1.82; Ir 9.55 6.82 -1.82; Ir 9.55 9.55 -1.82; Ir 0.00 0.00 0.00; Ir 0.00 2.73 0.00; Ir 0.00 5.46 0.00; Ir 0.00 8.19 0.00; Ir 2.73 0.00 0.00; Ir 2.73 2.73 0.00; Ir 2.73 5.46 0.00; Ir 2.73 8.19 0.00; Ir 5.46 0.00 0.00; Ir 5.46 2.73 0.00; Ir 5.46 5.46 0.00; Ir 5.46 8.19 0.00; Ir 8.19 0.00 0.00; Ir 8.19 2.73 0.00; Ir 8.18 5.46 0.00; Ir 8.19 8.19 0.00"}, "layers": [{"copies": 1, "per_nm²": 0.8, "each_further_copy_eV": {"rev-vdW-DF2": -2.98, "r²SCAN+rVV10": -3.39, "optB88-vdW": -2.85, "RPBE": -1.37, "range": "2.02 eV, 76% of their mean size (0.54 eV without RPBE)", "signs": "agree"}, "in_rev-vdW-DF2": {"copies_by_their_bonds": {"C to 1 Ir (×4)": 1}, "bonds_to_the_slab_Å": {"C–Ir": "2.15 to 2.19"}, "mean_bader_charge_e": -0.13, "work_function_eV": 4.95, "largest_move_of_a_slab_atom_Å": 0.05, "structure_Å": "C -2.11 0.73 2.02; C -0.62 0.74 2.02; C 0.04 2.08 2.09; C -0.60 3.11 3.03; C -2.13 3.10 3.03; C -2.77 2.08 2.09"}}, {"copies": 2, "per_nm²": 1.7, "each_further_copy_eV": {"rev-vdW-DF2": -2.94, "r²SCAN+rVV10": -3.34, "optB88-vdW": -2.81, "RPBE": -1.29, "range": "2.05 eV, 79% of their mean size (0.53 eV without RPBE)", "signs": "agree"}, "mean_of_all_copies_eV": {"rev-vdW-DF2": -2.96, "r²SCAN+rVV10": -3.37, "optB88-vdW": -2.83, "RPBE": -1.33}, "in_rev-vdW-DF2": {"copies_by_their_bonds": {"C to 1 Ir (×4)": 2}, "bonds_to_the_slab_Å": {"C–Ir": "2.15 to 2.19"}, "to_the_nearest_other_copy_Å": "5.11", "mean_bader_charge_e": -0.21, "work_function_eV": 4.41, "largest_move_of_a_slab_atom_Å": 0.05, "structure_Å": "C 8.92 2.11 2.02; C 8.92 0.62 2.02; C 10.27 -0.03 2.09; C 11.28 0.60 3.04; C 11.29 2.14 3.03; C 10.26 2.77 2.09; C 3.46 7.57 2.02; C 3.46 6.08 2.02; C 4.81 5.42 2.09; C 5.83 6.06 3.04; C 5.83 7.60 3.03; C 4.81 8.23 2.09"}}, {"copies": 3, "each_further_copy_eV": {"rev-vdW-DF2": -1.57, "r²SCAN+rVV10": -1.86, "optB88-vdW": -1.58, "RPBE": 0.28, "range": "2.14 eV, 162% of their mean size (0.29 eV without RPBE)", "signs": "differ, but only by RPBE's"}, "mean_of_all_copies_eV": {"r²SCAN+rVV10": -2.86, "optB88-vdW": -2.41, "RPBE": -0.79}, "in_rev-vdW-DF2": {"copies_by_their_bonds": {"C to 1 Ir (×4)": 2, "C to 1 Ir (×2)": 1}, "bonds_to_the_slab_Å": {"C–Ir": "2.13 to 2.18"}, "to_the_nearest_other_copy_Å": "3.41 to 3.61", "mean_bader_charge_e": -0.23, "work_function_eV": 4.2, "largest_move_of_a_slab_atom_Å": 0.08, "structure_Å": "C 10.84 6.12 2.13; C 9.86 5.38 2.96; C 9.17 5.99 3.95; C 9.24 7.47 4.15; C 9.50 8.17 2.81; C 10.74 7.62 2.13; C 0.72 0.60 2.02; C 0.67 2.09 2.01; C 2.01 2.77 2.10; C 2.96 2.16 3.13; C 3.11 0.64 3.02; C 2.08 -0.02 2.09; C 3.51 6.05 2.00; C 3.44 7.55 1.98; C 4.77 8.25 2.08; C 5.71 7.65 3.11; C 5.90 6.13 2.99; C 4.88 5.45 2.08"}}, {"copies": 4, "per_nm²": 3.4, "each_further_copy_eV": {"rev-vdW-DF2": -1.66, "r²SCAN+rVV10": -1.97, "optB88-vdW": -1.7, "RPBE": 0.32, "range": "2.29 eV, 162% of their mean size (0.31 eV without RPBE)", "signs": "differ, but only by RPBE's"}, "mean_of_all_copies_eV": {"rev-vdW-DF2": -2.29, "r²SCAN+rVV10": -2.64, "optB88-vdW": -2.24, "RPBE": -0.51}, "in_rev-vdW-DF2": {"copies_by_their_bonds": {"C to 1 Ir (×2)": 2, "C to 1 Ir (×4)": 2}, "bonds_to_the_slab_Å": {"C–Ir": "2.14 to 2.18"}, "to_the_nearest_other_copy_Å": "3.47 to 3.51", "mean_bader_charge_e": -0.24, "work_function_eV": 4.06, "largest_move_of_a_slab_atom_Å": 0.08, "structure_Å": "C 10.85 6.11 2.13; C 9.88 5.39 2.99; C 9.19 5.99 3.98; C 9.28 7.47 4.18; C 9.54 8.17 2.85; C 10.76 7.61 2.14; C 0.70 0.62 1.99; C 0.77 2.12 2.01; C 2.14 2.72 2.09; C 3.17 2.05 3.00; C 2.94 0.54 3.15; C 2.03 -0.06 2.09; C 3.48 6.04 1.99; C 3.43 7.54 1.98; C 4.76 8.21 2.08; C 5.67 7.60 3.14; C 5.86 6.09 2.99; C 4.84 5.42 2.07; C 8.17 2.11 2.12; C 7.25 2.89 2.98; C 6.53 2.32 3.97; C 6.52 0.83 4.16; C 6.76 0.13 2.82; C 8.02 0.62 2.13"}}, {"copies": 5, "per_nm²": 4.2, "each_further_copy_eV": {"rev-vdW-DF2": 2.62, "r²SCAN+rVV10": 2.56, "optB88-vdW": 2.37, "RPBE": 3.9, "range": "1.53 eV, 53% of their mean size (0.25 eV without RPBE)", "signs": "agree"}, "mean_of_all_copies_eV": {"rev-vdW-DF2": -1.31, "r²SCAN+rVV10": -1.6, "optB88-vdW": -1.31, "RPBE": 0.37}, "in_rev-vdW-DF2": {"copies_by_their_bonds": {"C to 1 Ir (×2)": 4, "C to 1 Ir (×2); H to 1 Ir": 1}, "bonds_to_the_slab_Å": {"C–Ir": "2.09 to 2.20", "H–Ir": "1.86"}, "to_the_nearest_other_copy_Å": "3.18 to 3.25", "mean_bader_charge_e": -0.19, "work_function_eV": 3.92, "largest_move_of_a_slab_atom_Å": 0.11, "structure_Å": "C 0.51 5.97 2.05; C -0.36 5.45 3.12; C 0.12 5.05 4.31; C 1.60 4.97 4.55; C 2.35 4.70 3.24; C 1.98 5.73 2.17; C 8.10 10.16 2.05; C 7.32 10.76 3.16; C 7.17 10.06 4.30; C 7.72 8.68 4.52; C 8.57 8.14 3.33; C 7.91 8.68 2.06; C 5.16 3.53 2.10; C 5.70 2.80 3.26; C 6.36 3.39 4.27; C 6.75 4.83 4.24; C 6.74 5.36 2.81; C 5.47 4.99 2.07; C 3.62 10.43 1.83; C 3.47 11.23 3.07; C 3.47 10.62 4.27; C 3.64 9.14 4.46; C 4.02 8.40 3.17; C 3.18 8.99 2.04; C 0.42 0.75 2.11; C 0.05 -0.08 3.27; C -0.63 0.41 4.32; C -1.22 1.79 4.31; C -1.39 2.31 2.88; C -0.09 2.16 2.12"}}, {"copies": 6, "per_nm²": 5.0, "each_further_copy_eV": {"rev-vdW-DF2": 3.26, "r²SCAN+rVV10": 2.94, "optB88-vdW": 3.43, "RPBE": 6.22, "range": "3.28 eV, 83% of their mean size (0.49 eV without RPBE)", "signs": "agree"}, "mean_of_all_copies_eV": {"rev-vdW-DF2": -0.54, "r²SCAN+rVV10": -0.85, "optB88-vdW": -0.52, "RPBE": 1.34}, "in_rev-vdW-DF2": {"copies_by_their_bonds": {"C to 1 Ir (×2)": 4, "C to 1 Ir; C to 2 Ir; H to 1 Ir": 1, "C to 1 Ir; C to 2 Ir; H to 1 Ir (×2)": 1}, "bonds_to_the_slab_Å": {"C–Ir": "2.10 to 2.44", "H–Ir": "1.75 to 1.93"}, "to_the_nearest_other_copy_Å": "3.00 to 3.14", "mean_bader_charge_e": -0.23, "work_function_eV": 3.72, "largest_move_of_a_slab_atom_Å": 0.14, "structure_Å": "C 6.76 10.35 1.81; C 6.19 10.71 3.13; C 6.25 9.92 4.22; C 6.91 8.59 4.26; C 7.29 8.05 2.87; C 7.66 9.13 1.88; C 3.17 0.65 2.05; C 2.77 0.12 3.38; C 2.91 0.85 4.51; C 3.46 2.24 4.53; C 3.89 2.71 3.12; C 2.98 2.13 2.06; C 10.52 3.19 2.14; C 11.17 2.77 3.39; C 11.15 3.53 4.50; C 10.65 4.94 4.53; C 10.59 5.56 3.13; C 10.17 4.63 2.03; C 3.11 6.04 2.05; C 2.66 5.49 3.36; C 2.91 6.20 4.48; C 3.55 7.56 4.49; C 3.91 8.09 3.08; C 2.94 7.52 2.06; C -0.12 10.32 2.12; C -0.99 10.93 3.17; C -1.13 10.34 4.37; C -0.49 9.03 4.72; C 0.46 8.49 3.63; C -0.14 8.82 2.24; C 6.98 3.37 1.71; C 7.47 2.77 2.98; C 7.62 3.44 4.13; C 7.14 4.84 4.30; C 6.09 5.16 3.23; C 6.59 4.83 1.81"}}], "denser_layers": "The search stopped once further copies bound over 3.5 eV more weakly than a lone one on PET-MAD. Beyond 4 in the cell further copies are unbound against chd(g) in every method, so those rows are forced packings. A real layer may saturate well before that.", "lower_structures": ["In rev-vdW-DF2, with 5 in the cell, a start in which a copy broke up ended 1.68 eV a cell lower, so that layer is at best metastable.", "In rev-vdW-DF2, with 6 in the cell, a start in which a copy broke up ended 1.73 eV a cell lower, so that layer is at best metastable."], "whether_the_methods_agree_on_further_copies": {"margin_eV": 0.05, "on_each_member's_sign": {"agree": 4, "disagree": 2}, "on_each_pair's_order": {"agree": 13, "disagree": 0, "too_close_to_tell": 2}}, "run_times": ["a search for a fragment's layers with the learned potential PET-MAD (164 atoms): 1,798 s on 16 vCPUs (Intel Xeon).", "anneals by molecular dynamics, and relaxations with a learned potential, and not DFT, 6 runs (94 to 164 atoms): 93 to 178 s each on one shared H100.", "relaxations with a learned potential, and not DFT, 6 runs (94 to 164 atoms): 1 to 3 s each on one shared H100.", "rev-vdW-DF2 relaxation of a slab in our DFT code, 26 runs (80 to 164 atoms): 55 to 788 s each on 16 vCPUs (AMD EPYC, Intel Xeon).", "rev-vdW-DF2 single point on a slab in our DFT code, with a search for lower electronic states, 8 runs (80 to 164 atoms): 70 to 1,464 s each on 16 vCPUs (AMD EPYC, Intel Xeon).", "r²SCAN+rVV10 single point on a slab in our DFT code, with a search for lower electronic states, 7 runs (80 to 164 atoms): 228 to 1,049 s each on 16 vCPUs (AMD EPYC, Intel Xeon).", "optB88-vdW single point on a slab in our DFT code, with a search for lower electronic states, 7 runs (80 to 164 atoms): 65 to 190 s each on 16 vCPUs (AMD EPYC, Intel Xeon).", "RPBE single point on a slab in our DFT code, with a search for lower electronic states, 7 runs (80 to 164 atoms): 49 to 134 s each on 16 vCPUs (AMD EPYC, Intel Xeon)."]}